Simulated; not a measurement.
{"defect": "Mg in place of Ga", "passivant": "H", "place": "3.5 Å into the GaN from interface 1, the Ga face, (0001), of GaN under SiO₂", "stack": "SiO₂ on the polar faces of GaN", "series": ["H beside an impurity on one Ga site of GaN (at Ga116) in a stack of SiO₂ on the polar faces of GaN, by the impurity", "H beside Mg on the Ga site of GaN in a stack of SiO₂ on the polar faces of GaN, by its depth at interface 1, the Ga face, (0001), of GaN under SiO₂"], "model": "The clean cell has 266 atoms and is 11.5 × 11.5 Å in the plane. It repeats 12 Å of GaN and 13 Å of amorphous SiO₂, with no vacuum. In the plane the GaN has r²SCAN's lattice constant (a = 3.184 Å). The film is one small, fully bonded network of about 2.3 g/cm³, which stands in for the glass. Interface 1 has 12 Ga–O bonds to the film. Interface 2 has seven N–Si and four N–Ga bonds to the film, with four Ga atoms in the film beside it. Both faces' bonding was chosen by counting electrons, to fill every bond and to offset the crystal's polarisation. The cell has one threefold Ga atom and three threefold O atoms. The cell is one of 48 networks that were annealed by switching bonds under a model of springs, with six H atoms on chosen sorts of site. The learned potential PET-MAD relaxed the lowest, and r²SCAN chose among eight for a low energy, a clean gap, a small field in the channel and a usual density. The cell was aged until 47 anneals and pushes with PET-MAD proposed nothing that r²SCAN put 0.01 eV lower. r²SCAN then relaxed its atoms and its period. A real interface has many local structures, and this is only one.", "method": "Plane-wave PAW DFT in our DFT code, with waves that fade out about a cutoff of 510 eV and end at 561, the one k-point (¼, ¼, ¼) and 0.01 eV of Gaussian smearing. The meta-GGA r²SCAN and the screened hybrid HSE06 each relaxed all the atoms, at a fixed lattice. The learned potential PET-MAD, which knows no charge, relaxed 52 starts of the bare defect and 138 with the passivant, and proposed their forms. Rough neutral single points, and then the relaxed states' orbitals, suggested which charges could be stable with the Fermi level between about -0.3 and 3.5 eV on HSE06's scale below. No charge past ±4 was tried, nor past ±2 in a cell that differs from the clean one only by an O atom or an added H. r²SCAN relaxed the likeliest forms, and any that were built by rule, with the charge 0 or −1 when bare and +2, +1 or 0 with the passivant. In each charge that the bare defect or the passivated one held, it also relaxed any new form among the lowest two that another learned potential found from those forms and 32 or more distortions. For the bare and the passivated defect that search had two rounds, whose starts and forms are counted together, repeats included. The second had more and other distortions, and handed up to twice as many forms to r²SCAN. HSE06 relaxed the lowest of them, and further starts. Each charge's lowest state was then solved again with a free spin and a search for lower electronic states. A charge counts only if it stays at the defect, and its periodic images are removed by this study's own solution of Komsa and Pasquarello's model for layered dielectrics. The single points are only of the charges that HSE06 holds. So small a cell can't show a shallow level. A layer's band edges are calculated apart, in the same functional on a k-mesh, and lined up by the potential at its inner atoms. They are the bulk material's, and lack a thin layer's confinement, though a monolayer's are those of the lone sheet. A crystal's have r²SCAN's shift from spin–orbit coupling, which nothing else has, and a glass's lie in the tails of its bands. No energy has vibrations or temperature.", "known_errors": "Against 10 measured activation energies of H₂'s reaction with dangling bonds and of the H's loss, with zero-point terms, HSE06 was 0.35 eV off on average (16% of their size). That missed our marks, but beat predicting no change between like cases. The others' mean misses were: HISS 0.36 eV (17%), r²SCAN 0.39 eV (18%). At the Si and Ge of a channel, its barriers counted from H₂ in the gas were on average 0.33 eV too low (21%), and its energies to free an H atom 0.48 eV too high (18%). Some of the measured barriers count from H₂ dissolved in the oxide, which could move that first error by 0.1 eV (6%) either way. Those are all in Si, SiGe, SiC or SiO₂, and no other material's, passivant's or step's energy was checked. r²SCAN's anharmonic X–H stretches were on average 2.6% from 12 measured ones, some of them on free surfaces. That failed our check, as it did no better between like cases than predicting no change. Against 10 measured levels of dangling bonds at Si and SiC under SiO₂, HSE06 was 0.58 eV off on average (28% of the gap). That failed our check, as it did no better between like cases than predicting no change. On Si its +1/0 levels were on average 0.31 eV too low (28%), and its 0/−1 levels 0.13 eV too high (12%). On SiC those of a C adatom over a second-layer C, which may not be the measured centre, were 2.01 eV too high (62%). On the hollow site, which was tried afterwards, its +1/0 level was 0.43 eV too low (13%), and its 0/−1 level 0.92 eV too high (28%). Against 46 measured levels of main-group defects in bulk crystals, placed in the middle of such stacks' channels, HSE06 gave a value for 43, and was 0.13 eV off on average (7% of the gap). That missed our marks, but beat predicting no change between like cases. Against 24 measured levels of transition metals placed likewise, HSE06 was 0.18 eV off on average (13% of the gap). That passed our check. Against 9 measured levels in insulators, which are less surely assigned, HSE06 gave a value for 7, and was 0.54 eV off on average (8% of the insulator's calculated gap), mostly too low. That missed our marks, but beat predicting no change between like cases. Against 36 measured valence offsets at insulators, HSE06 was 0.73 eV off on average (36% of their size), mostly too low. That missed our marks, but beat predicting no change between like cases. HSE06's isotropic hyperfine couplings were a median of 22% from 9 measured ones. That missed our marks, but beat predicting no change between like cases. This stack's HSE06 barrier for holes from GaN into amorphous SiO₂, at its (0001) face, is 1.16 eV (53%) under the median of 4 laboratories' measurements, which span 1.4 eV. This stack's HSE06 barrier for holes from GaN into amorphous SiO₂, at its (000-1) face, is 1.60 eV (60%) under the median of 2 laboratories' measurements, which span 1.1 eV. This stack's HSE06 barrier for electrons from GaN into amorphous SiO₂, at its (0001) face, is 0.31 eV (11%) over one laboratory's measurement. This stack's HSE06 barrier for electrons from GaN into amorphous SiO₂, at its (000-1) face, is 1.10 eV (52%) over one laboratory's measurement. A 4×4 k-mesh moved r²SCAN's formation energies of seven defects by up to 0.03 eV (about 1%) in a stack on Si that is 12 Å wide, and a Si vacancy's by 0.18 eV (about 5%) in one of 11 Å. The search for forms had one round unless the method says two, and it can miss a lower one, above all in a glass. After one round, a harder search put some charge over 0.1 eV lower in r²SCAN in 18 of 70 random defects, by 0.55 eV on average (19% of those formation energies) and up to 1.3. After two, a third round did so in 8 of 50 others, by 0.47 eV on average (23% of those formation energies) and up to 1.0. A state with fewer than two unpaired electrons had our DFT code's light search for lower electronic states, and its standard one lowered none of 180 such states. In 139 defects, VASP's r²SCAN levels on the same structures differed by 0.02 eV on average (0.8% of the first layer's HSE06 gap). In 73 cases drawn at random, a wider search from another seed found a passivated form over 0.1 eV lower in r²SCAN for 21, by up to 3.44 eV (74% of its binding energy). In 69 cases, VASP's r²SCAN binding energy on the same structures differed by 0.03 eV on average (0.5%).", "notes": ["The lone interstitial: In HSE06's charge +1 it brings the new bonds N8–Ga53 and N68–H267. In HSE06's charge −1 it brings the new bonds Ga48–H267, Ga55–H267 and Ga58–H267.", "Bare: At a level outside the gap of GaN, one of the two charges would in time give its carrier to those bands. It stays at the defect here, since this thin cell's gap is wider or its own atoms hold it.", "With the passivant: In charge 0 the atoms ended in different forms in HSE06 and r²SCAN, so part of their difference is one of structure.", "With the passivant: Other charges were tried only in r²SCAN, which gave none that HSE06 took up. This cell can't show a shallow level."], "conventions": "Edges, levels and orbitals count from each functional's own valence edge of GaN, where that layer comes nearest to the bare defect, though a lone interstitial inside that layer counts from the edge at its own place. A built-in field makes that edge vary with depth, which moves any energy that changes the charge. A binding energy is what it takes to remove the passivant, and a reaction energy is negative where passivation gives energy off. An energy at an edge or at mid-gap has the Fermi level there in GaN, and each defect in its lowest held charge. Atoms keep their numbers in the clean stack, added ones follow those, and z runs across the layers. Each near atom is at its periodic image nearest the defect, so a bond may cross the cell's edge. An IAO charge is an atom's charge in our DFT code's intrinsic atomic orbitals.", "band_edges_eV": {"HSE06": {"GaN": {"valence": 0.0, "conduction": 3.21}, "amorphous SiO₂": {"valence": -1.02, "conduction": 6.45}}, "HISS": {"GaN": {"valence": 0.0, "conduction": 4.06}, "amorphous SiO₂": {"valence": -1.32, "conduction": 7.22}}, "TASK": {"GaN": {"valence": 0.0, "conduction": 3.11}, "amorphous SiO₂": {"valence": -0.9, "conduction": 7.6}}, "r²SCAN": {"GaN": {"valence": 0.0, "conduction": 2.36}, "amorphous SiO₂": {"valence": -0.76, "conduction": 5.61}}, "G₀W₀ from HSE06, in the bulk crystal, on HSE06's scale, with no like correction to the defect's levels": {"known_error": "G₀W₀'s edges aren't shown to be better than the hybrids'. It has no vertex terms or vibrations, its gap of Si is 1.41 eV, or 26% over the 1.12 measured at room temperature, and a start from r²SCAN made seven crystals' gaps 6 to 15% narrower.", "GaN": {"valence": -0.8, "conduction": 3.11}}}, "binding_energy_eV": {"against a free H atom": {"with both in charge 0": {"HSE06": 4.11, "HISS": 4.14}, "at the valence edge": {"HSE06": 4.03, "HISS": 4.14, "r²SCAN": 3.42}, "at mid-gap": {"HSE06": 2.42, "HISS": 2.46, "r²SCAN": 2.24}, "at the conduction edge": {"HSE06": 0.82, "HISS": 0.43, "r²SCAN": 1.06}}, "against interstitial H, as found at one place 4.8 Å into the GaN": {"at the valence edge, where HSE06 gives that the charge +1": {"HSE06": 1.07, "r²SCAN": 0.99}, "at mid-gap, where HSE06 gives that the charge +1": {"HSE06": 1.07, "r²SCAN": 0.99}, "at the conduction edge, where HSE06 gives that the charge −1": {"HSE06": 0.32, "r²SCAN": 0.71}}}, "reaction_energy_at_mid-gap_eV": {"exchanging atoms with H₂ molecules": {"HSE06": -0.16, "HISS": -0.2, "r²SCAN": 0.09}}, "effect on the gap of GaN": {"bare, it has the charge −1 across the gap, as a fixed charge or an ionised acceptor; with the passivant, it is neutral across the gap": ["HSE06", "r²SCAN"], "bare, it has a deep level in the gap; with the passivant, it is neutral across the gap": ["HISS"]}, "lowest_held_charges_as_the_Fermi_level_rises_through_that_gap": {"bare": {"HSE06": ["−1"], "HISS": ["0", "−1"], "TASK": ["−1"], "r²SCAN": ["−1"]}, "passivated": {"HSE06": ["0"], "HISS": ["0"], "r²SCAN": ["0"]}}, "charge_transition_levels_eV": {"bare": {"0/−1": {"HSE06": -0.09, "HISS": 0.35, "TASK": -0.65}}, "passivated": "No deep level was found."}, "agreement_of_the_functionals": {"spread_of_the_binding_energy_at_mid-gap": "0.22 eV, or 9% of HSE06's binding energy", "all_give_the_reaction_with_the_elements_one_sign": false, "all_give_one_effect_on_the_gap": false}, "bare_at_mid-gap_in_HSE06": [{"charge": "−1", "net_spin_moment_mu_B": 0, "atoms": [{"atom": "Mg267", "bonds_angstrom": {"N102": 2.025, "N98": 2.026, "N99": 2.063, "N131": 2.142}, "bond_angles_degrees": [107.6, 107.9, 109.3, 109.9, 110.2, 111.9], "iao_charge": 1.63}], "new_bonds_angstrom": {"N98–Mg267": 2.03, "N99–Mg267": 2.06, "N102–Mg267": 2.03, "N131–Mg267": 2.14}, "largest_move_of_a_host_atom_angstrom": {"within 5 Å": 0.14, "beyond": 0.08}, "included_correction_for_periodic_images_eV": 0.08}], "passivated_in_HSE06": [{"charge": "0", "net_spin_moment_mu_B": 0, "atoms": [{"atom": "Mg267", "bonds_angstrom": {"N99": 1.96, "N102": 1.961, "N98": 1.963, "H268": 2.081}, "bond_angles_degrees": [85.0, 86.8, 105.8, 118.9, 120.2, 120.3], "iao_charge": 1.63}, {"atom": "H268", "bonds_angstrom": {"N131": 1.017, "Mg267": 2.081}, "bond_angles_degrees": [145.2], "iao_charge": 0.24}], "new_bonds_angstrom": {"N98–Mg267": 1.96, "N99–Mg267": 1.96, "N102–Mg267": 1.96, "N131–H268": 1.02, "Mg267–H268": 2.08}, "largest_move_of_a_host_atom_angstrom": {"within 5 Å": 0.33, "beyond": 0.11}, "included_correction_for_periodic_images_eV": 0.0, "near_atoms_angstrom": {"Mg267": [-0.16, 0.18, -1.01], "H268": [0.16, -0.18, 1.01], "N131": [-0.06, 0.13, 1.96], "N98": [-0.62, -1.73, -1.1], "N102": [1.73, 0.7, -1.1], "N99": [-1.56, 1.54, -1.1], "Ga144": [-1.45, 1.45, 1.82], "Ga113": [0.68, -2.91, -0.35], "Ga118": [2.94, -0.59, -0.39], "Ga147": [1.79, 0.75, 2.41], "Ga143": [-0.69, -1.73, 2.52], "Ga110": [-2.35, -2.12, -0.4], "N133": [2.94, -0.62, 1.6], "N128": [0.64, -2.94, 1.69], "N125": [-2.33, -2.13, 1.54], "Ga83": [-0.61, -1.68, -3.05], "Ga87": [1.68, 0.68, -3.05], "N71": [-0.15, 0.17, -3.61], "Ga84": [-1.52, 1.49, -3.06]}}], "hydrogen's_vibrations_in_r²SCAN": {"charge": "0", "harmonic_modes_of_its_H_with_all_other_atoms_held_per_cm": [706, 907, 3328], "their_zero_point_energy_eV": {"H": 0.306, "D": 0.217}}, "higher_forms_with_the_passivant": {"charge 0": {"HSE06": [{"eV_higher": 0.06, "net_spin_moment_mu_B": 0, "new_bonds_angstrom": {"N98–Mg267": 2.15, "N98–H268": 1.02, "N99–Mg267": 2.05, "N102–Mg267": 2.01, "N131–Mg267": 2.12}}], "r²SCAN": [{"eV_higher": 0.1, "net_spin_moment_mu_B": 0, "new_bonds_angstrom": {"N98–Mg267": 1.98, "N99–H268": 1.02, "N102–Mg267": 2.02, "N131–Mg267": 2.02, "Mg267–H268": 1.9}}, {"eV_higher": 0.16, "net_spin_moment_mu_B": 0, "new_bonds_angstrom": {"N98–H268": 1.03, "N99–Mg267": 2.07, "N102–Mg267": 1.97, "N131–Mg267": 2.05, "Mg267–H268": 1.84}}, {"eV_higher": 0.24, "net_spin_moment_mu_B": 0, "new_bonds_angstrom": {"N98–Mg267": 2.03, "N99–Mg267": 2.01, "N102–H268": 1.03, "N131–Mg267": 2.05, "Mg267–H268": 1.83}}, {"eV_higher": 0.38, "net_spin_moment_mu_B": 0, "new_bonds_angstrom": {"N98–H268": 1.02, "N99–Mg267": 2.0, "N102–Mg267": 1.95, "N131–Mg267": 2.13, "Mg267–H268": 1.82}}, {"eV_higher": 0.44, "net_spin_moment_mu_B": 0, "new_bonds_angstrom": {"N98–Mg267": 2.04, "N99–Mg267": 2.06, "N101–H268": 1.01, "N102–Mg267": 2.03, "Ga113–H268": 1.94, "N131–Mg267": 2.14}, "broken_bonds_angstrom": {"N101–Ga113": 2.84}}]}}, "charges_tried_and_not_held_with_the_passivant": {"r²SCAN": {"+2": "a hole lay in the stack's own filled states, wholly or in part", "+1": "a hole lay in the stack's own filled states, wholly or in part"}}, "run_times": ["r²SCAN relaxation in our DFT code, 28 runs (266 to 267 atoms): 59 to 561 s each on 16 vCPUs (AMD EPYC, Intel Xeon).", "search of the defect's forms with the learned potential PET-MAD, 6 runs (266 to 267 atoms): 185 to 942 s each on 16 vCPUs (AMD EPYC, Intel Xeon).", "r²SCAN single point with a search for lower states in our DFT code, 4 runs (266 to 267 atoms): 203 to 272 s each on 16 vCPUs (AMD EPYC).", "r²SCAN rough single points on the proposed forms in our DFT code, 18 runs (266 to 267 atoms): 56 to 282 s each on 16 vCPUs (AMD EPYC, AMD EPYC 9755, Intel Xeon, Intel Xeon 6975P-C).", "r²SCAN relaxation in our DFT code, 21 runs (266 to 267 atoms): 11 to 23 s each on one H100.", "relaxations with a learned potential, and not DFT, 11 runs (266 to 267 atoms): 4 to 15 s each on one shared H100.", "r²SCAN single point with a search for lower states in our DFT code, 2 runs (266 to 267 atoms): 13 s each on one H100.", "HSE06 relaxation in our DFT code (266 atoms): 371 s on 16 vCPUs (AMD EPYC).", "HSE06 single point with a search for lower states in our DFT code, 3 runs (266 to 267 atoms): 37 to 42 s each on one H200.", "HSE06 relaxation in our DFT code, 7 runs (266 to 267 atoms): 16 to 141 s each on one H100.", "HSE06 single point with a search for lower states in our DFT code, 4 runs (266 to 267 atoms): 42 to 60 s each on one H100.", "HISS single point with a search for lower states in our DFT code, 3 runs (266 to 267 atoms): 55 to 71 s each on one H100.", "HISS single point with a search for lower states in our DFT code (266 atoms): 93 s on one H200.", "TASK single point with a search for lower states in our DFT code, 2 runs (266 atoms): 14 to 25 s each on one H100.", "TASK single point with a search for lower states in our DFT code (266 atoms): 142 s on 16 vCPUs (AMD EPYC).", "r²SCAN displacements of hydrogen in our DFT code (267 atoms): 262 s on 16 vCPUs (Intel Xeon 6975P-C).", "HSE06 relaxation in our DFT code, 4 runs (267 atoms): 19 to 29 s each on one H200."]}